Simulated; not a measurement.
{"formula": "Hf6C5", "space_group": "C2/m", "property": "optical response and colour of a metal", "method": {"name": "r²SCAN", "program": "dft", "known_error": "In our tests on 21 metals, its reflectance near 633 nm missed the measured one by 4 percentage points in the median, but by 19 to 28 in copper, TiN and AuAl₂, and in an earlier test by 38 in VN."}, "notes": ["The spectrum is that of independent particles, without local fields or spin–orbit coupling. The free electrons' damping isn't calculated, but taken as 0.1 eV. The transitions between bands are smeared by 0.1 eV, and their lifetimes, which would smooth peaks and dips, are left out.", "A reflectance is a flat surface's at normal incidence, and the colour is that of its mirror reflection in daylight. They and ε are means over polarisations. The film is free-standing and has that mean ε, and the sunlight is AM1.5G. The sphere is far smaller than the wavelength, and a value for a range is a mean over photon energy.", "The lowest plasmon is taken as the first energy at which ε₁ rises through zero with an ε₂ under 2, or under 5 if that zero is sharp. The strongest peak of energy loss can lie far higher. Over 8 eV ε₁ often grazes zero, so the plasmon can be many eV wide, and another zero could have counted. Its energy hasn't been tested against measurement."], "values": {"unscreened_plasma_energy_of_free_electrons_eV": 3.82, "least_unscreened_plasma_energy_over_polarisations_eV": 3.42, "polarisation_of_plasmon_and_onset": "in the direction in which the crystal conducts best", "lowest_plasmon_eV": 21.14, "interband_onset_eV": null, "reflectance_percent": {"450 nm": 43, "550 nm": 43, "633 nm": 43, "650 nm": 42}, "permittivity_at_633_nm": {"ε1": 7.4, "ε2": 14}, "interband_ε2": {"0.5 eV": 20, "0.75 eV": 16, "1 eV": 16, "1.25 eV": 16, "1.5 eV": 13, "2 eV": 14, "3 eV": 12, "5 eV": 7.3}, "colour_CIELAB": {"L*": 72, "a*": -1, "b*": 0, "C*": 1}, "sunlight_absorbed_by_an_opaque_piece_percent": 54, "daylight_through_a_10_nm_film_percent": 30, "width_of_hyperbolic_range_eV": 0.0, "absorption_of_a_small_sphere_in_water_um2_per_um3": {"400 to 700 nm": 14, "700 to 1350 nm": 7.3}, "mean_interband_ε2_from_800_to_2500_nm": 16}, "structure": {"cell": {"a": 5.69, "b": 9.835, "c": 5.692, "beta": 109.53}, "sites": [["Hf", "4i", 0.2396, 0, 0.7618], ["Hf", "8j", 0.2408, 0.1738, 0.2462], ["C", "2a", 0, 0, 0], ["C", "4g", 0, 0.3321, 0], ["C", "4h", 0, 0.1668, 0.5]], "relaxed_in": "r²SCAN", "starting_structure": "a calculated one, made by putting other elements into a structure from the Materials Project or the Crystallography Open Database and relaxing it with the learned potential PET-OMat"}, "ground_state": {"method": "r²SCAN", "program": "dft", "energy_above_hull_meV_per_atom": 0, "magnetic_order": "none"}, "notes_on_the_results": {"notes": ["The free electrons' plasma energy is 3.82 eV (4.2 along b, 3.8 at 13° from a and 3.4 at 33° from c). The plasmon is given for light polarised in the direction in which the crystal conducts best. That polarisation's ε₁ first rises through zero at 0.95 eV, but with an ε₂ of 14 that is too damped to count as a plasmon. The lowest zero that is sharp, or has little loss, is the plasmon at 21.14 eV.", "For light polarised in the direction in which the crystal conducts best, the ε₂ of the transitions between bands is already over 1 at 0.3 eV, the lowest energy that is looked at, so no onset is given. A clear window, in which it stays under 1 just above the plasmon, is looked for only where the plasmon lies under 5 eV.", "At 633 nm, depending on the polarisation, the reflectance runs from 41 to 44%, a contrast of 3 points.", "The absorption of a small sphere of it in water has no strong, clear peak between 0.5 and 5 eV, but rises to 38 μm² per μm³ by 5 eV. The sphere's plasmon needs ε₁ near −3.5 and a small ε₂.", "From 0.82 eV to 0.95 eV, ε₁ is negative for one polarisation and positive for another, and that is the widest of several such stretches. But to count as hyperbolic it has to be larger in size than ε₂ in both, and no such range is 0.05 eV wide. Within that stretch it comes nearest at 0.90 eV, where ε is −2.5 + 13i along b and 3.5 + 18i nearly perpendicular to the ab plane."]}, "run_times": {"this_property": ["r²SCAN single point with independent-particle optics (11 atoms, 448 k-points, 78 empty bands): 8.2 min on 16 vCPUs (AMD EPYC)."]}}